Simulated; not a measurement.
{"formula": "Ca2Pt7AlP3", "space_group": "I-4m2", "property": "surface energy and work function", "of": {"face": "(0 0 1)", "terminations": ["Ca, with Pt at 1.09 Å beneath it as cut", "P, with 2 Pt at 1.34 Å beneath it as cut"]}, "method": {"name": "r²SCAN on a slab", "program": "dft", "known_error": "In our r²SCAN tests, work functions were 0.2 eV too low on average and up to 0.7 (37 faces of 16 crystals), and five elements' mean surface energies within 21% of measurement; compounds' are untested."}, "notes": ["The surface stress is rough: in our test on one face of a metal, it went from 0.8 to 1.9 N/m with the mesh and the thickness.", "The cut breaks 24.9 Ca–P (3.08 Å) and 6.2 Pt–P (2.28 Å) bonds per nm², for the two new faces together.", "The slab's two sides differ, so its energy and stress are their means, and any pair of numbers is in the order of the terminations.", "The slab is bare and stoichiometric. A learned potential (PET-OMat) chose its cut and starting positions, from which r²SCAN relaxed it, with its middle held. A reconstruction may have been missed, and no other thickness was tried.", "The values leave out spin–orbit coupling."], "values": {"mean_surface_energy_J_per_m2": 1.3, "work_function_eV": [2.02, 5.24], "mean_tensile_surface_stress_averaged_over_directions_N_per_m": 1.6, "outer_atoms_move_out_from_slab_middle_A": [{"Ca": -0.15}, {"P": -0.05}]}, "structure": {"cell": {"a": 4.008, "c": 26.998}, "sites": [["Ca", "4e", 0, 0, 0.3339], ["Pt", "2a", 0, 0, 0], ["Pt", "4e", 0, 0, 0.2064], ["Pt", "4f", 0, 0.5, 0.0711], ["Pt", "4f", 0, 0.5, 0.5731], ["Al", "2b", 0, 0, 0.5], ["P", "2c", 0, 0.5, 0.25], ["P", "4e", 0, 0, 0.1219]], "relaxed_in": "r²SCAN", "starting_structure": "a calculated one from the Materials Project", "slab": {"atoms": 13, "thickness_A": 13.5, "surface_cell": {"a": 4.01, "b": 4.01, "gamma": 90.0}}}, "ground_state": {"method": "r²SCAN", "program": "dft", "energy_above_hull_meV_per_atom": 0, "magnetic_order": "none"}, "notes_on_the_results": {"notes": ["Another cut of this face gives 1.31 J/m², as the mean of its two sides."]}, "run_times": {"this_property": ["The learned potential PET-OMat, first guess at the structure, which DFT may not use (13 atoms): 8 s on 4 vCPUs (AMD EPYC).", "The learned potential PET-OMat, screening and relaxations of candidate slabs, 3 runs (at most 112 atoms): from 57 s (1 face) to 7.2 min (12 faces) on 16 vCPUs (AMD EPYC), summing to 9.7 min.", "r²SCAN relaxation in a fixed cell, 5 runs (cell with vacuum): from 20 s (13 atoms, 81 k-points, 5 steps) to 3.2 min (65 atoms, 21 k-points, 7 steps) on 16 vCPUs, summing to 9.5 min.", "r²SCAN single point, 10 runs: from 14 s (13 atoms, 196 k-points, cell with vacuum) to 3.3 min (26 atoms, 490 k-points) on 16 vCPUs, summing to 17 min.", "Together these used 9.6 vCPU-hours.", "These runs were for 5 cuts of its faces together."]}}